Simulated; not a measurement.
{"formula": "Ba2SrIrO6", "space_group": "C2/m", "property": "vacancy", "of": {"defect": "Sr vacancy", "charge": 0}, "method": {"name": "r²SCAN supercell, relaxed in a fixed cell", "program": "dft", "known_error": "In 25 pure metals the vacancy's energy was 0.3 eV from the measured one on average and up to 1.1 eV off, and five vacancies other than O's in compounds with a gap were 0.2 to 1.1 eV too low; no alloy or metallic compound was checked, and of magnetic compounds only two oxides, whose O vacancies were 0.3 and 0.9 eV too high."}, "notes": ["It is in an antiferromagnetic supercell of 80 atoms that repeats every 12.0 Å.", "In the compound the chemical potential of Sr is at most its element's, and wherever it is lower, the vacancy costs less by as much.", "Only the neutral defect was calculated, though in a crystal with a gap a charged one may cost less.", "The values leave out spin–orbit coupling.", "The remaining notes are on the crystal's structure and ground state.", "The magnetic orders were compared without spin–orbit coupling, which is strong on Ir, and can change which is lowest.", "r²SCAN can choose the wrong magnetic order, or give one to a crystal that really has none."], "caution": "Some of these results are doubtful; see the notes after them.", "structure": {"cell": {"a": 10.417, "b": 6.01, "c": 6.116, "beta": 125.07}, "sites": [["Ba", "4i", 0.247, 0, 0.7421], ["Sr", "2a", 0, 0, 0], ["Ir", "2d", 0, 0.5, 0.5], ["O", "4i", 0.2787, 0, 0.2177], ["O", "8j", 0.0336, 0.2737, 0.3139]], "relaxed_in": "r²SCAN", "starting_structure": "a measured one from the Crystallography Open Database"}, "values": {"formation_energy_with_its_atom_put_in_its_element_eV": 7.33, "the_same_with_no_atom_moved_eV": 8.27, "element_as": "fcc Sr (space group Fm-3m, ferromagnetic in r²SCAN, unlike the real metal; the moments lower that metal by about 8 meV per Sr atom)", "change_of_net_moment_muB": null}, "ground_state": {"method": "r²SCAN", "program": "dft", "energy_above_hull_meV_per_atom": 0, "magnetic_order": "antiferromagnetic"}, "notes_on_the_results": {"notes": ["Relaxing moves the nearest atoms: 6 O by under 0.01 Å.", "It has a net moment of 0.46 μB. This cell's electrons don't divide between the spins in whole numbers, as a lone defect's would, so its moment is unsure. The crystal's gap in r²SCAN is 0.74 eV, and the vacancy leaves 2.0 holes in the valence band or near it. Electrons or holes crowd the band of so small a cell, and an estimate of that, 0.03 eV, has been taken off the energy.", "Many real oxides, nitrides and halides trap a hole on one or two anions beside a cation's vacancy, and a functional without exact exchange tends to spread it. So such a vacancy's empty levels may lie much deeper in the gap, and nothing here shows that it is a shallow acceptor.", "A learned potential (PET-OMat) gave DFT its first guess, and found no other low minimum by pushing the atoms around this vacancy. Four further starting structures for DFT had a new bond between two of the vacancy's anions. Those gave no clearly lower form. Also relaxed: the same site from a starting structure with bonded anions, 1.61 eV higher (its largest move is O's 1.59 Å and its shortest new contact is O–O at 1.43 Å); the same site from a starting structure with bonded anions, 1.65 eV higher (its largest move is O's 1.73 Å and its shortest new contact is O–O at 1.43 Å); the same site from a starting structure with bonded anions, 2.29 eV higher (its largest move is O's 0.89 Å and its shortest new contact is O–O at 1.50 Å); the same site from a starting structure with bonded anions, 2.46 eV higher.", "The remaining notes are on the crystal's structure and ground state.", "The crystal's relaxation began in space group R-3m with 10 atoms in the primitive cell, and didn't keep that symmetry.", "Without a U, the gap in r²SCAN of a compound with moments on an open d shell can be several times too narrow."]}, "run_times": {"this_property": ["The learned potential PET-OMat, relaxations of a supercell with a vacancy (79 atoms, 1 defect position): 1.7 min on 16 vCPUs (Intel Xeon).", "r²SCAN relaxation in a fixed cell, 6 runs (2×2×2 k-mesh, spin-polarised): from 52 s (80 atoms, 5 steps) to 2.3 min (79 atoms, 10 steps) on 16 vCPUs (AMD EPYC), summing to 8.5 min.", "r²SCAN single point, 4 runs (spin-polarised): from 15 s (20 atoms, 108 k-points) to 67 s (79 atoms, 3×3×3 k-mesh) on 16 vCPUs (AMD EPYC), summing to 2.6 min.", "r²SCAN single point (20 atoms, 32 k-points, spin-polarised): 18 s on 4 vCPUs (AMD EPYC).", "Together these used 3.4 vCPU-hours.", "Its runs, timed or not, include those on the perfect crystal, but not any shared ones behind its element's energy."]}}